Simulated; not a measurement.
{"formula": "Be2MnBr6", "space_group": "Ibam", "property": "electric field gradients and quadrupole couplings", "method": {"name": "r²SCAN+U+rVV10 (U = 1.7 eV on Mn)", "program": "dft", "known_error": "In our tests on 74 crystals, none a known magnet or with a U, 83 quadrupole couplings lay typically 10% from the measured ones, but small ones can be far off, and in four salts with nearly degenerate d orbitals Fe's Mössbauer splittings were mostly 1.6 to 3 times too large."}, "notes": ["The gradients are for atoms at rest. Vzz is the tensor's principal value of largest size. A coupling is the size of eQVzz/h, for the isotope's tabulated quadrupole moment Q (Stone, IAEA, INDC(NDS)-0833, 2021). A site's number counts its element's sites in the structure's order.", "The gradients are those of the magnetic state, whose order, uneven filling of the orbitals or slight distortion can give a site a gradient or an asymmetry that the structure's symmetry forbids. Where it makes a site's atoms differ, the largest is given. An NQR line leaves out the hyperfine field of that order, which would split it.", "The remaining notes are on the crystal's structure and ground state.", "In our tests on five chlorides and bromides, the gap in r²SCAN with a U was up to 1.5 eV too narrow.", "r²SCAN+U+rVV10 can choose the wrong magnetic order, or give one to a crystal that really has none."], "caution": "Some of these results are doubtful; see the notes after them.", "structure": {"cell": {"a": 6.128, "b": 13.4, "c": 12.166}, "sites": [["Be", "8j", 0.1448, 0.1775, 0], ["Mn", "4a", 0, 0, 0.25], ["Br", "8j", 0.2151, 0.8304, 0], ["Br", "16k", 0.2278, 0.394, 0.3524]], "relaxed_in": "r²SCAN+U+rVV10 (U = 1.7 eV on Mn)", "starting_structure": "a calculated one from the Alexandria database"}, "values": {"sites": {"Be": {"Vzz_1e21_V_per_m2": -0.094, "asymmetry": 0.64, "isotope": "9Be", "quadrupole_coupling_size_MHz": 0.12, "highest_NQR_line_MHz": 0.064}, "Mn": {"Vzz_1e21_V_per_m2": 1.93, "asymmetry": 0.82, "isotope": "55Mn", "quadrupole_coupling_size_MHz": 15.4, "highest_NQR_line_MHz": 4.19}, "Br1": {"Vzz_1e21_V_per_m2": -24.5, "asymmetry": 0.87, "Vzz_axis": "along c", "isotope": "79Br", "quadrupole_coupling_size_MHz": 183, "highest_NQR_line_MHz": 103}, "Br2": {"Vzz_1e21_V_per_m2": 20.6, "asymmetry": 0.92, "Vzz_axis": "at 26° to its shortest bond (to Be)", "isotope": "79Br", "quadrupole_coupling_size_MHz": 154, "highest_NQR_line_MHz": 87.4}}}, "ground_state": {"method": "r²SCAN+U+rVV10", "program": "dft", "energy_above_hull_meV_per_atom": 52, "magnetic_order": "antiferromagnetic"}, "notes_on_the_results": {"notes": ["By Löwdin's projections, Br1's p orbital along the axis of Vzz holds 1.90 electrons, and the two across it 1.66 each on average; Br2's p orbital along the axis of Vzz holds 1.67 electrons, and the two across it 1.87 each on average. These counts move charge from anions to cations, so they compare only between sites with like neighbours, and to about 0.03 electron. In our tests such counts followed large changes of a gradient, but not always those of about 10%.", "Where the asymmetry is near 1, Vzz's sign and axis say little."]}, "run_times": {"this_property": ["r²SCAN+U+rVV10 single point with electric field gradients (18 atoms, 81 k-points, spin-polarised): 19 s on 16 vCPUs (AMD EPYC).", "r²SCAN+U+rVV10 single point (18 atoms, 81 k-points, spin-polarised): 23 s on 16 vCPUs (AMD EPYC).", "Together these used 11 vCPU-minutes."]}}